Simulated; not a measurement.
{"formula": "Ge3O4", "space_group": "Pbam", "property": "surface energy and band edges", "of": {"face": "(1 1 0)", "termination": "Ge, with O at 0.98 Å beneath it as cut"}, "method": {"name": "r²SCAN on a slab, with HSE06 for the band edges that are marked so", "program": "dft", "known_error": "In our tests on ten faces, ionisation energies were on average 0.4 eV off in HSE06 and 0.8 in r²SCAN, and up to 1.1 and 1.7 too low (MgO), and seven faces' affinities 0.3 and 0.4 eV off on average, and up to 0.9 and 1.2; the surface energy is untested."}, "notes": ["The cut isn't flat, but goes round some atoms.", "The cut breaks 6.1 Ge–O (2.01 Å) bonds per nm², for the two new faces together.", "The slab is bare and stoichiometric. A learned potential (PET-OMat) chose its cut and starting positions, from which r²SCAN relaxed it, with its middle held. A reconstruction may have been missed.", "The remaining notes are on the crystal's structure and ground state.", "The gap in r²SCAN is typically 20 to 30% too narrow, by our tests."], "caution": "Some of these results are doubtful; see the notes after them.", "values": {"surface_energy_J_per_m2": 0.29, "ionisation_energy_eV": 5.28, "electron_affinity_eV": 3.4, "ionisation_energy_hse06_eV": 5.52, "electron_affinity_hse06_eV": 3.18, "gap_at_face_eV": 1.88, "tensile_surface_stress_averaged_over_directions_N_per_m": -0.8, "outer_atoms_move_out_from_slab_middle_A": {"Ge": -0.77}}, "structure": {"cell": {"a": 8.448, "b": 7.383, "c": 2.903}, "sites": [["Ge", "2a", 0, 0, 0], ["Ge", "4h", 0.1616, 0.3553, 0.5], ["O", "4g", 0.1638, 0.1777, 0], ["O", "4h", 0.1014, 0.8758, 0.5]], "relaxed_in": "r²SCAN", "starting_structure": "a guess, made by putting other elements into another crystal's structure, and relaxing or resizing it with learned potentials", "slab": {"atoms": 42, "thickness_A": 16.7, "surface_cell": {"a": 2.9, "b": 11.22, "gamma": 90.0}}}, "ground_state": {"method": "r²SCAN", "program": "dft", "energy_above_hull_meV_per_atom": 173, "magnetic_order": "none"}, "notes_on_the_results": {"notes": ["Relaxing forms new Ge–O bonds of 2.00 Å in place of severed ones.", "It moves Ge atoms by up to 1.1 Å, so the values are of a face that has rearranged, and may no longer end as it was cut.", "The remaining notes are on the crystal's structure and ground state.", "The crystal's relaxation moved far from the starting structure.", "Another structure of this formula, one built by analogy with a form of Pb₃O₄, in space group P4_2/mbc, lies 73 meV per atom below the crystal."]}, "run_times": {"this_property": ["The learned potential PET-OMat, first guess at the structure, which DFT may not use (14 atoms): 10 s on 4 vCPUs (AMD EPYC).", "The learned potential PET-OMat, screening and relaxations of candidate slabs, 3 runs (at most 128 atoms): from 63 s (1 face) to 6.4 min (13 faces) on 16 vCPUs (AMD EPYC), summing to 10 min.", "r²SCAN relaxation in a fixed cell, 6 runs (cell with vacuum): from 11 s (28 atoms, 12 k-points, 8 steps) to 36 s (42 atoms, 18 k-points, 7 steps) on 16 vCPUs, summing to 2.4 min.", "r²SCAN single point, 10 runs: from 10 s (14 atoms, 63 k-points) to 51 s (42 atoms, 21 k-points, cell with vacuum) on 4 vCPUs (Intel Xeon), summing to 4.4 min.", "r²SCAN single point, 2 runs (42 atoms, cell with vacuum): 17 s (14 k-points) and 23 s (21 k-points) on 16 vCPUs (Intel Xeon).", "r²SCAN single point with band energies, 3 runs (42 atoms, cell with vacuum): from 85 s (14 k-points, bands at 27 k-points) to 2.8 min (21 k-points, bands at 34 k-points) on 16 vCPUs (Intel Xeon), summing to 6.0 min.", "r²SCAN single point with band energies, 2 runs (14 atoms, bands at 1 k-point): 9 s (63 k-points) and 10 s (48 k-points) on 4 vCPUs (Intel Xeon).", "HSE06 single point with band energies (14 atoms, 48 k-points, bands at 3 k-points): 16 s on 16 vCPUs (AMD EPYC).", "HSE06 single point, 3 runs (28 atoms, 10 k-points, cell with vacuum): 57 to 80 s each on 16 vCPUs (Intel Xeon), summing to 3.3 min.", "Together these used 6.4 vCPU-hours.", "These runs were for 3 cuts of its faces together."]}}